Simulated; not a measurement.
{"formula": "Cs2YUSe4", "space_group": "P2/m", "property": "Bader charges", "method": {"name": "r²SCAN+rVV10, with Bader's analysis of the density", "program": "our DFT code", "known_error": "In our tests on over 100 crystals, our DFT code's and VASP's mean charges of an element differed by 0.01 e in the median, and by about 0.3 e at most, in perchlorates, where our DFT code's match a calculation with all the electrons."}, "notes": ["A Bader charge is not an oxidation state: in a salt it's usually smaller, and in an alloy it also counts how the atoms share the space.", "Our own script averages the atoms' charges, and gives any maximum of the density on a bond between two like atoms of a non-metal or metalloid to those atoms.", "The values leave out spin–orbit coupling.", "The remaining notes are on the crystal's structure and ground state.", "A partly filled 5f shell has several states in r²SCAN, and a calculation can end in one that is up to 0.1 eV per atom above the lowest, with another gap and another ranking of the magnetic orders.", "The ground state's moments on uranium are the spins alone, without the orbital moments that spin–orbit coupling brings. The real moments on uranium, and their order, may be quite different, or they may vanish.", "r²SCAN puts the filled 5f levels of uranium too high and the empty ones too low, so the real gap may be much wider than r²SCAN's.", "r²SCAN+rVV10 can choose the wrong magnetic order, or give one to a crystal that really has none."], "caution": "The crystal's structure or ground state is in some doubt; see the notes after the results.", "values": {"mean_charges_e": {"Cs": 0.77, "Y": 1.96, "U": 1.85, "Se": -1.34}, "mean_basin_volumes_Å3": {"Cs": 37.4, "Y": 15.7, "U": 22.9, "Se": 37.7}}, "structure": {"cell": {"a": 7.419, "b": 4.28, "c": 8.679, "beta": 106.51}, "sites": [["Cs", "1a", 0, 0, 0], ["Cs", "1e", 0.5, 0.5, 0], ["Y", "1f", 0, 0.5, 0.5], ["U", "1g", 0.5, 0, 0.5], ["Se", "2m", 0.2236, 0, 0.6877], ["Se", "2n", 0.2633, 0.5, 0.31]], "relaxed_in": "r²SCAN+rVV10", "starting_structure": "a calculated one from the Alexandria database"}, "ground_state": {"method": "r²SCAN+rVV10", "program": "our DFT code", "energy_above_hull_meV_per_atom": 5, "magnetic_order": "ferromagnetic", "kind_of_order_is_decided_in_this_method": false}, "notes_on_the_results": {"notes": ["The remaining notes are on the crystal's structure and ground state.", "The magnetic order is undecided, since the lowest states are too close to rank with confidence.", "The gap depends on the order: in r²SCAN+rVV10 and on the same k-points, another state, with opposed spins and no net moment, has a gap of 0.21 eV."]}, "run_times": {"this_property": ["Our DFT code, r²SCAN+rVV10 single point with Bader charges (8 atoms, 336 k-points, spin-polarised): 6.2 min on 16 vCPUs (Intel Xeon)."]}}